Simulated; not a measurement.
{"formula": "La2Ni9Al", "space_group": "Cmmm", "property": "magnetocrystalline anisotropy and orbital moments", "method": {"name": "r²SCAN with spin–orbit coupling, in the projected form, by second variation, summed by tetrahedra, without the spins' canting", "program": "dft", "known_error": "On 20 ferromagnetic metals in our tests, given their measured structures and orders, it had the measured easy direction for 16 and the anisotropy constant within a factor of two for 10, but another order can reverse its sign. r²SCAN has no unique form for spins that can tilt. On 60 random magnets with small cells, in the DFT code but with smearing, older PAW data and coarser k-meshes, the spin–orbit part in its multicollinear form, which we trust less, differed from the projected form's by a median of 21%, and had the other sign for 6."}, "notes": ["The anisotropy is for 0 K, and includes the dipolar energy. We haven't tested the orbital moments against measurements.", "An element's sites are numbered as they come in the structure."], "caution": "The crystal's structure or ground state is in some doubt; see the notes after the results.", "structure": {"cell": {"a": 5.027, "b": 8.545, "c": 7.983}, "sites": [["La", "4k", 0, 0, 0.2355], ["Ni", "2b", 0.5, 0, 0], ["Ni", "4e", 0.25, 0.25, 0], ["Ni", "4f", 0.25, 0.25, 0.5], ["Ni", "8n", 0, 0.331, 0.2495], ["Al", "2c", 0.5, 0, 0.5]], "relaxed_in": "r²SCAN", "starting_structure": "a calculated one from the Materials Project"}, "values": {"anisotropy_constant_MJ_per_m3": 0.14, "anisotropy_energy_meV_per_magnetic_atom": 0.049, "easy_axis": "b", "direction_is_clear_of_the_k_point_error": true, "spin_magnetisation_T": 0.12, "orbital_moments_μB": {"spins along b": {"La": -0.004, "Ni1": 0.038, "Ni2": 0.027, "Ni3": 0.014, "Ni4": 0.016}, "spins along c": {"La": -0.003, "Ni1": 0.031, "Ni2": 0.027, "Ni3": 0.012, "Ni4": 0.009}}}, "ground_state": {"method": "r²SCAN", "program": "dft", "energy_above_hull_meV_per_atom": 4, "magnetic_order": "ferromagnetic"}, "notes_on_the_results": {"notes": ["Spin–orbit coupling is added to the collinear state by second variation. In r²SCAN the spin moments within atomic spheres are La −0.04, Ni1 0.45, Ni2 0.36, Ni3 0.19, Ni4 0.18 μB.", "The easiest direction is b. Spins along c cost 0.049 meV per magnetic atom more, and along a, the hardest, 0.050. The barrier between the first two is K = 0.138 MJ/m³, to within about 0.017 from the k-points and how they are summed.", "In meV per magnetic atom, the energy along c less that along b is made of +0.041 from spin–orbit coupling in second variation with smearing, +0.008 from removing the smearing and +0.000 from the dipolar fields between the atoms (without a sample's shape). Half the change in each element's spin–orbit energy is La −0.003, Ni +0.043, Al +0.000. That splits what two elements cause together equally between them, and would add up to the first part if second order were exact.", "Orbital moments are means over a site's atoms, projected on orthogonalised (Löwdin) atomic orbitals, in second variation, and positive where parallel to the atom's spin.", "The anisotropy field 2|K|/M would be 2.86 T and the hardness 3.44, but no field, magnetic hardness or energy product is given as a value where μ₀M is under 0.2 T.", "The dipolar part is summed over the spin density of the run without spin–orbit coupling. It leaves out each atom's field on itself, taking an atom to be all the points that lie nearest to it.", "In its projected form, r²SCAN sees the spin density only along the direction that is being tested, so a tilt of the spins away from that direction has no exchange field. Symmetry lets the spins cant when they lie along some of these directions. The projected form leaves out the energy of that canting, which can exceed the whole anisotropy, and reverse its sign.", "The finest k-mesh has 2,048 points. The directions' energies are summed on it by tetrahedra, which have no smearing but converge more slowly with the k-mesh. The density, the spin and orbital moments and the elements' shares have a Gaussian smearing of 0.1 eV. The PAW data and the cutoff, of 528 eV, are the defaults of the DFT code.", "The remaining notes are on the crystal's structure and ground state.", "DFT often gives a metal weak moments that the real one lacks, so this one's may not be real."]}, "run_times": {"this_property": ["r²SCAN single point (12 atoms, 256 k-points, spin-polarised): 20 s on 8 vCPUs (Intel Xeon).", "NumPy and SciPy, dipolar sum over the spin density: 4 s on 8 vCPUs (Intel Xeon).", "r²SCAN single point with force-theorem magnetic anisotropy, continued from the converged state (12 atoms, 256 k-points, 2,048-point k-mesh for the non-self-consistent bands, spin-polarised): 2.9 min on 8 vCPUs (Intel Xeon).", "Together these used 26 vCPU-minutes."]}}